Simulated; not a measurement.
{"formula": "Ba3CdU2S9", "space_group": "P-3m1", "property": "orbital make-up of the electronic states", "method": {"name": "r²SCAN+rVV10, with Löwdin's projections of the states", "program": "our DFT code", "known_error": "In our tests on 61 crystals, our DFT code and VASP agreed within 0.05 eV on a centre and 1 point on a share nine times in ten, but another choice of orbitals often changes a share by 10 to 60% of itself, and typically moves a centre by 0.1 eV, or by 0.3 for an early metal's d and 0.7 for a metal's p."}, "notes": ["Our DFT code projects the states on free atoms' orbitals, made orthogonal by Löwdin's method, and our own script averages over energy, so counts and shares are approximate.", "A shell's centre is the mean energy of the middle 80% of its filled states, over all its element's atoms, and its marks are the means around their 10% and 90% points. Its count includes its share of the bonds, so a formally empty shell has one too.", "In our tests against measurement (in arXiv:1505.05245 and arXiv:2007.11150), r²SCAN put the d states of Zn and Cd 1.6 to 3.2 eV too high.", "Energies are from the valence-band top, and states are counted down to −12 eV, or −17 for Ba 5p, Cd 4d, U 6d and S 3p. A shell may have gaps between its marks, so its centre is a mean and needn't be a level. Weight in a distant band can pull a mark far out, and the centre too.", "In reality the 5f states of U are much changed by spin–orbit coupling and by correlation, which are left out, so their figures are only a rough guide.", "The shares of the highest filled and the lowest empty state are means over any states that are degenerate with them. Those within 0.3 eV can differ, since a flatter band nearby can outweigh that state.", "The rest of the states lies in shells that aren't named, such as most elements' outer s, or in no orbital, as between the atoms. Most metals' empty p shells aren't projected on, so their neighbours' counts and shares take in part of that weight.", "The empty d shell of Ba is projected on for the shares, and not for the counts.", "The d shells of Ba and U are wide enough to take in part of the neighbours' states, so their weight in the filled states can be too high.", "These states are calculated without spin–orbit coupling, which would split Ba 5p.", "The remaining notes are on the crystal's structure and ground state.", "A partly filled 5f shell has several states in r²SCAN, and a calculation can end in one that is up to 0.1 eV per atom above the lowest, with another gap and another ranking of the magnetic orders.", "The ground state's moments on uranium are the spins alone, without the orbital moments that spin–orbit coupling brings. The real moments on uranium, and their order, may be quite different, or they may vanish.", "r²SCAN puts the filled 5f levels of uranium too high and the empty ones too low, so the real gap may be much wider than r²SCAN's.", "With spin–orbit coupling a gap in r²SCAN+rVV10 is usually too narrow, so it needn't be nearer the real one than the gap without.", "r²SCAN+rVV10 can choose the wrong magnetic order, or give one to a crystal that really has none."], "values": {"filled_shells": {"Ba 5p": {"electrons_per_atom": 6.0, "centre_eV": -13.19, "lower_mark_eV": -13.4, "upper_mark_eV": -12.7}, "Cd 4d": {"electrons_per_atom": 10.0, "centre_eV": -7.96, "lower_mark_eV": -8.2, "upper_mark_eV": -7.6}, "U 6d": {"electrons_per_atom": 2.9, "centre_eV": null, "lower_mark_eV": null, "upper_mark_eV": -2.1}, "U 5f": {"electrons_per_atom": 2.9, "centre_eV": -1.03, "lower_mark_eV": -2.5, "upper_mark_eV": 0.0}, "S 3p": {"electrons_per_atom": 4.8, "centre_eV": -2.14, "lower_mark_eV": -3.8, "upper_mark_eV": -0.8}}, "shares_within_0.3_eV_of_the_valence_band_top_percent": {"U 5f": 88, "S 3p": 11, "Ba 5d": 1}, "shares_within_0.3_eV_of_the_conduction_band_bottom_percent": {"U 5f": 77, "S 3p": 9, "U 6d": 5, "Ba 5d": 2, "the rest": 7}, "shares_of_the_highest_filled_state_percent": {"U 5f": 99}, "shares_of_the_lowest_empty_state_percent": {"U 5f": 80, "U 6d": 5, "S 3p": 4, "Ba 5d": 3, "the rest": 8}}, "structure": {"cell": {"a": 7.249, "c": 8.949}, "sites": [["Ba", "1a", 0, 0, 0], ["Ba", "2d", "1/3", "2/3", 0.3487], ["Cd", "1b", 0, 0, 0.5], ["U", "2d", "1/3", "2/3", 0.8259], ["S", "3e", 0.5, 0, 0], ["S", "6i", 0.1669, 0.8331, 0.6693]], "relaxed_in": "r²SCAN+rVV10", "starting_structure": "a calculated one from the Alexandria database"}, "ground_state": {"method": "r²SCAN+rVV10", "program": "our DFT code", "energy_above_hull_meV_per_atom": 29, "magnetic_order": "antiferromagnetic"}, "notes_on_the_results": {"notes": ["Part of U 6d lies far down, among the s bands, which pull its lower mark down to −12.3 eV, and can pull its centre too, which comes out at −4.93 eV, so neither is given as a value.", "The highest energy at which Ba 5p holds most of the states is −13.04 eV, and the next band begins 0.15 eV above that."]}, "run_times": {"this_property": ["Our DFT code, r²SCAN+rVV10 single point with density of states, 2 runs (15 atoms, 48 k-points, 567-point k-mesh for the density of states, spin-polarised): 95 to 97 s each on 16 vCPUs (Intel Xeon).", "Of these, the runs added for the analysis of the shells (methods run: r²SCAN+rVV10) used 26 vCPU-minutes.", "Of these, the runs added for the analysis of the band edges (methods run: r²SCAN+rVV10) used 25 vCPU-minutes.", "A calculation may also rest on runs that weren't added for it."]}}